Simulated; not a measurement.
{"formula": "Rb2LiVCl6", "space_group": "C2/m", "property": "surface energy and band edges", "of": {"face": "(3 1 -1)", "termination": "2 Cl, with Rb2LiVCl2 at 1.68 Å beneath it as cut"}, "method": {"name": "r²SCAN+U (U = 1 eV on V) on a slab, with HSE06 for the band edges that are marked so", "program": "dft", "known_error": "Magnets with a gap are untested, and on ten faces of other crystals ionisation energies were on average 0.8 eV too low in r²SCAN and 0.4 eV off in HSE06, and up to 1.7 and 1.1 too low. No slab in those tests had a U."}, "notes": ["The slab was started in the crystal's magnetic order, and no other was tried at the face.", "The band edges are the crystal's own, and leave out the face's states in the gap.", "The moments are sizes, for each element's outermost atoms, however deep those lie. Each is within a sphere whose radius is about 0.4 of its atom's shortest bond, so a change in that bond at the face changes the value by that alone.", "The cut parts a slightly buckled plane of atoms, and a face that ends in the whole plane can have very different values.", "The cut breaks 19.6 Rb–Cl (3.52 to 3.65 Å) and 2.8 Li–Cl (2.53 to 2.54 Å) bonds per nm², for the two new faces together.", "The slab is bare and stoichiometric. A learned potential (PET-OMat) chose its cut and starting positions, from which r²SCAN+U relaxed it, with its middle held. A reconstruction may have been missed.", "The remaining notes are on the crystal's structure and ground state.", "In our tests on five chlorides and bromides, the gap in r²SCAN with a U was up to 1.5 eV too narrow.", "r²SCAN+U can choose the wrong magnetic order, or give one to a crystal that really has none.", "With a U, an order of the d orbitals can distort a crystal far more than it really does."], "caution": "Some of these results are doubtful; see the notes after them.", "structure": {"cell": {"a": 12.209, "b": 7.045, "c": 12.38, "beta": 109.17}, "sites": [["Rb", "4i", 0.1258, 0, 0.3775], ["Rb", "4i", 0.2916, 0, 0.8728], ["Li", "4i", 0.4132, 0, 0.2381], ["V", "2a", 0, 0, 0], ["V", "2d", 0, 0.5, 0.5], ["Cl", "4i", 0.1986, 0, 0.1208], ["Cl", "4i", 0.382, 0, 0.6219], ["Cl", "8j", 0.042, 0.2407, 0.8826], ["Cl", "8j", 0.1189, 0.2621, 0.6203]], "relaxed_in": "r²SCAN+U (U = 1 eV on V)", "starting_structure": "a calculated one from the Materials Cloud three-dimensional crystals database, as copied in the data set Massive Atomic Diversity", "slab": {"atoms": 100, "thickness_A": 17.6, "surface_cell": {"a": 12.2, "b": 12.38, "gamma": 70.8}}}, "values": {"surface_energy_J_per_m2": 0.19, "ionisation_energy_eV": 6.68, "electron_affinity_eV": 5.28, "ionisation_energy_hse06_eV": 7.55, "electron_affinity_hse06_eV": 4.7, "gap_at_face_eV": 1.23, "filled_surface_states_above_valence_top_eV": 0.17, "tensile_surface_stress_averaged_over_directions_N_per_m": 0.0, "outer_atoms_move_out_from_slab_middle_A": {"Cl": {"least": -0.19, "greatest": -0.08}}, "moment_within_spheres_of_topmost_atoms_μB": {"V": 1.73}, "their_moment_within_spheres_in_the_crystal_μB": {"V": 1.75}}, "ground_state": {"method": "r²SCAN+U", "program": "dft", "energy_above_hull_meV_per_atom": 0, "magnetic_order": "ferromagnetic", "kind_of_order_is_decided_in_this_method": false}, "notes_on_the_results": {"notes": ["In HSE06 the crystal and the slab may have their open shells in different states, so its band edges are less sure.", "In the slab's middle, the orbitals that have a U started from the crystal's own filling. Near its faces they went on from a thinner slab's, which had started from that too. The free atoms were slightly shaken. Some or all of the outer V ions ended in another filling than the crystal's. The outer ions' other fillings weren't searched, and one may lie lower.", "The remaining notes are on the crystal's structure and ground state.", "The crystal's structure is within 0.1 Å of space group R-3m.", "The crystal's relaxation began in space group R-3m with 20 atoms in the primitive cell, and didn't keep that symmetry.", "The magnetic order is undecided, since the lowest states are too close to rank with confidence. The spins lie 7.0 Å or more apart and hardly couple, so they would be paramagnetic at all but the lowest temperatures.", "The gap depends on the order: in r²SCAN+U and on the same k-points, another state, with opposed spins and no net moment, has a gap that is 0.10 eV wider."]}, "run_times": {"this_property": ["The learned potential PET-OMat, first guess at the structure, which DFT may not use (20 atoms): 16 s on 4 vCPUs (Intel Xeon).", "The learned potential PET-OMat, screening and relaxations of candidate slabs, 4 runs: from 52 s (at most 96 atoms, 1 face) to 5.3 min (at most 96 atoms, 14 faces) on 16 vCPUs (AMD EPYC), summing to 12 min.", "r²SCAN+U relaxation in a fixed cell, 9 runs (spin-polarised): from 32 s (20 atoms, 28 k-points, 5 steps) to 4.8 min (100 atoms, 4 k-points, cell with vacuum, 5 steps) on 16 vCPUs (AMD EPYC), summing to 21 min.", "r²SCAN+U single point, 12 runs (spin-polarised): from 11 s (20 atoms, 28 k-points) to 2.4 min (100 atoms, 4 k-points, cell with vacuum) on 16 vCPUs (AMD EPYC), summing to 11 min.", "r²SCAN+U single point with band energies, 3 runs (spin-polarised, cell with vacuum): from 2.5 min (60 atoms, 6 k-points, bands at 17 k-points) to 6.5 min (100 atoms, 4 k-points, bands at 14 k-points) on 16 vCPUs (AMD EPYC), summing to 15 min.", "r²SCAN+U single point with band energies (20 atoms, 15 k-points, bands at 1 k-point, spin-polarised): 17 s on 4 vCPUs (AMD EPYC).", "HSE06 single point with band energies (20 atoms, 15 k-points, bands at 4 k-points, spin-polarised): 85 s on 16 vCPUs (AMD EPYC).", "HSE06 single point, 3 runs (spin-polarised, cell with vacuum): from 18 min (40 atoms, 2 k-points) to 53 min (60 atoms, 1 k-point) on 16 vCPUs (AMD EPYC), summing to 2.1 h.", "HSE06 single point, with its SCF unconverged (60 atoms, 1 k-point, spin-polarised, cell with vacuum): 2.9 min on 16 vCPUs (AMD EPYC).", "Together these used 50 vCPU-hours.", "These runs were for 3 cuts of its faces together."]}}